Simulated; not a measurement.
{"formula": "Eu3NbO6", "space_group": "P2_1/c", "property": "pair of antisites", "of": {"defect": "Eu and Nb on each other's sites", "charge": 0}, "method": {"name": "r²SCAN supercell, relaxed in a fixed cell", "program": "dft", "known_error": "It wasn't checked against measurement; in our tests larger cells changed it by up to 0.52 eV, and may change it by more where the two atoms aren't neighbours or leave their sites."}, "notes": ["Only the neutral defect was calculated, though in a crystal with a gap a charged one may cost less.", "An element's sites are numbered in the order in which the structure lists them.", "The remaining notes are on the crystal's structure and ground state.", "r²SCAN can make the volume of a compound of divalent Eu 5% too small.", "r²SCAN puts europium's filled 4f states too high, so the real gap may be much wider than r²SCAN's.", "r²SCAN can choose the wrong magnetic order, or give one to a crystal that really has none."], "caution": "The crystal's structure or ground state is in some doubt; see the notes after the results.", "values": {"energy_to_exchange_two_nearby_atoms_eV": null}, "structure": {"cell": {"a": 5.75, "b": 6.009, "c": 10.078, "beta": 124.76}, "sites": [["Eu", "2a", 0, 0, 0], ["Eu", "4e", 0.2633, 0.0567, 0.7456], ["Nb", "2d", 0.5, 0, 0.5], ["O", "4e", 0.1573, 0.0508, 0.274], ["O", "4e", 0.2732, 0.6786, 0.0546], ["O", "4e", 0.3983, 0.2233, 0.07]], "relaxed_in": "r²SCAN", "starting_structure": "a calculated one from the Materials Project"}, "ground_state": {"method": "r²SCAN", "program": "dft", "energy_above_hull_meV_per_atom": 0, "magnetic_order": "ferromagnetic", "kind_of_order_is_decided_in_this_method": false}, "notes_on_the_results": {"notes": ["Its energy isn't settled. One Eu lies 6.6 Å away, about as far as the supercell reaches, yet its bond to one O, which is 4.1 Å from the defect, goes from 2.68 to 3.04 Å. So the distortion may be that of the defect and its copies together, and a lone one's may differ. In a supercell of 80 atoms that repeats every 11.5 Å, the calculation gave 1.93 eV for the exchange of Eu1–Nb (4.16 Å). That is after 0.03 eV was taken off, by an estimate, for electrons or holes that crowd the bands. The swap is set against the supercell relaxed without it, which lies 0.08 eV under the undistorted crystal. A lone swap's energy in this crystal may be very different, so nothing here counts as a value. A learned potential (PET-OMat) finds the crystal itself ready to distort, as DFT does, so DFT started from the undistorted crystal. Other minima weren't looked for, and one may be lower.", "The remaining notes are on the crystal's structure and ground state.", "Its Eu has a moment of about 6 μB, which marks it as trivalent, or nearly so. The real trivalent ion has no moment in its ground state, since its orbital moment, which is left out here, cancels its spin. r²SCAN also puts its one empty majority-spin 4f level at or just above the Fermi level, which closes any real gap or makes it far too narrow.", "The magnetic order is undecided, since the lowest states are too close to rank with confidence."]}, "run_times": {"this_property": ["The learned potential PET-OMat, relaxations of a supercell with an antisite pair (80 atoms, 5 defect positions): 51 s on 16 vCPUs (AMD EPYC).", "r²SCAN relaxation in a fixed cell, 8 runs (80 atoms, 16 k-points, spin-polarised): from 4.1 min (5 steps) to 38 min (37 steps) on 16 vCPUs, summing to 2.3 h.", "r²SCAN single point, 17 runs (spin-polarised): from 15 s (20 atoms, 64 k-points) to 7.5 min (80 atoms, 16 k-points) on 16 vCPUs, summing to 77 min.", "r²SCAN single point, 3 runs (80 atoms, 5×5×5 k-mesh, spin-polarised): 19 to 62 min each on 32 vCPUs, summing to 1.7 h.", "Together these used 110 vCPU-hours.", "Its runs, timed or not, include those on the perfect crystal."]}}